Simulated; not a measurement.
{"formula": "PbBi2Fe2TiO9", "space_group": "Cmm2", "property": "band gap", "method": {"name": "HSE06, without phonons or spin–orbit coupling, but for the values that name the coupling", "program": "dft", "known_error": "In our tests on 44 magnetic insulators of 3d metals, HSE06 missed the measured gap, mostly an edge of absorption, by 0.7 eV on average, and was usually too wide."}, "notes": ["Excitations within a partly filled d shell can absorb light far below this gap.", "That is with the moments along c, and is only an estimate, since a magnet's band edges may be other states in the two methods.", "Coordinates of k are in the reciprocal axes of the conventional cell.", "The remaining notes are on the crystal's structure and ground state.", "r²SCAN+U can choose the wrong magnetic order, or give one to a crystal that really has none."], "structure": {"cell": {"a": 5.34, "b": 15.962, "c": 4.717}, "sites": [["Pb", "2a", 0, 0, 0], ["Bi", "4e", 0, 0.3265, 0.0266], ["Fe", "4e", 0, 0.1648, 0.4568], ["Ti", "2b", 0, 0.5, 0.4454], ["O", "2b", 0, 0.5, 0.8147], ["O", "4c", 0.25, 0.25, 0.3117], ["O", "4e", 0, 0.1806, 0.8424], ["O", "8f", 0.2439, 0.4157, 0.3226]], "relaxed_in": "r²SCAN+U (U = 2.5 eV on Fe and 1.4 eV on Ti)", "starting_structure": "a calculated one from the Alexandria database"}, "values": {"band_gap_eV": 3.01, "gap_type": "indirect", "valence_top_at": "zone-boundary point k = (0.5, 0.5, 0)", "conduction_bottom_at": "zone-boundary point k = (0, 0, 0.5)", "least_direct_gap_eV": 3.53, "least_direct_gap_at": "zone-boundary point k = (0.5, 0.5, 0)", "band_gap_with_spin_orbit_eV": 2.71, "sizes_of_the_largest_moments_within_atomic_spheres_μB": {"Fe": 3.81, "O": 0.23}}, "ground_state": {"method": "r²SCAN+U", "program": "dft", "energy_above_hull_meV_per_atom": 17, "band_gap_eV": 2.39, "band_gap_with_spin_orbit_eV": 2.09, "magnetic_order": "antiferromagnetic"}, "notes_on_the_results": {"notes": ["The gap with spin–orbit coupling is HSE06's, less the 0.30 eV that the coupling takes from the gap in r²SCAN+U on this structure."]}, "run_times": {"this_property": ["HSE06 single point with band energies (15 atoms, 36 k-points, bands at 6 k-points, spin-polarised): 69 s on 16 vCPUs (Intel Xeon)."]}}